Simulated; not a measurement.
{"material": "amorphous Ta₀.₈Al₀.₂O₂.₃ on GaN", "family": "amorphous insulators on GaN and silicon carbide", "design": {"channel": "GaN", "host": "Ta", "guest": "Al", "share": 0.2, "nitrogen": 0}, "what": "band alignment of amorphous Ta₀.₈Al₀.₂O₂.₃ on GaN(0001)", "method": "The line-up is the mean of 10 stacks in r²SCAN, and the insulator's edges are the median of 6 vibrating cells in dielectric-dependent PBE0. All were quenched with the learned potential PET-MAD. The channel's edges are HSE06's, with spin–orbit coupling. The code is our DFT code, but for the channel's lattice and spin–orbit shift and the permittivity, which are VASP's. The interfaces are abrupt, with no interlayer. A stack has a gap if r²SCAN gives it over 0.3 eV at its one k-point. The others are averaged in, and the barriers are unsound if they are the majority. The optical permittivity is from r²SCAN in VASP.", "check_against_measurements": {"summary": "Barriers for holes were compared with 18 photoemission values from three groups, mostly of simple oxides on GaN. A change of insulator within one group's values was 0.63 eV off, against 1.03 eV for predicting no change, but among the metal oxides alone it was hardly better than predicting no change. Barriers for electrons failed the same check (1.6 eV off, no better than no change), and oxynitrides, the interface's own dipole and the other properties are unchecked.", "properties": {"barrier for holes": {"bar": "missed, with an error in a change of 0.63 eV, where 0.5 was allowed and predicting no change gives 1.03", "least_change_taken_as_resolved": "0.65 eV"}}, "failed": {"barrier for electrons": "an error in a change of 1.63 eV, against a bar of 0.50 and 1.60 for predicting no change"}}, "known_limit": "Against 12 measured cases on GaN and SiC, ten of this method's conduction edges were within about 0.8 eV, as often high as low. MgO's was about 3 eV too low, and that of an oxide of Al and Ti 1.5 eV too high. So a change in the barrier for electrons between insulators was no better than predicting none.", "caveats": ["By our own rule, a cell is partly crystallised if its cations' strongest Bragg peak is over half a perfect crystal's. Glassy ones have 0.15 to 0.4 of it, and some lie between.", "The hybrid's gaps of these glasses can miss those of real films by about 2 eV either way. Silica's is 9.9 eV against a measured 8.9 (Afanas'ev and Stesmans, 2000), and MgO's barriers on GaN are 2.3 eV for holes and 0.1 for electrons, against a measured 1.2 and 2.8 (Supardan and colleagues, 2019)."], "against_photoemission": "This very pair wasn't compared. In the check's Ta₂O₅ on GaN, the insulator's conduction edge over the channel's valence edge is 0.78 eV above one group's measured value, and the barrier for holes is 0.44 eV above one group's measured value. This design may miss by another amount.", "percent_of_stacks_with_a_gap": 100.0, "channel_gap_ev": 3.154, "values": {"electron_barrier_ev": 1.439, "hole_barrier_ev": 1.074, "insulator_gap_ev": 5.668, "density_g_cm3": 6.375, "optical_permittivity": 3.744}, "standard_errors_of_sampling": {"electron_barrier_ev": 0.118, "hole_barrier_ev": 0.092, "insulator_gap_ev": 0.117, "density_g_cm3": 0.117, "optical_permittivity": 0.077}, "partly_crystallised_but_counted_with_the_rest": {"stacks": "0 of 10", "cells_of_the_glass": "0 of 6"}, "definitions": "The barrier for holes is the channel's valence edge less the insulator's, and that for electrons is the insulator's conduction edge less the channel's. By our own rule, the glass's valence edge passes over one filled level for every 20 anions, which in oxides usually puts it 0.2 to 0.7 eV under the highest, and with nitrogen can put it further. Its conduction edge passes over up to as many empty levels that are spread over fewer than ten atoms.", "run_times": ["r²SCAN and HSE06 on the channel's crystal in our DFT code (4 atoms): 11 s on 16 vCPUs (Intel Xeon).", "melt, quench and vibrations of the glass with PET-MAD, 6 runs (99 atoms): 953 to 1,958 s each on 4 vCPUs (AMD EPYC, Intel Xeon).", "r²SCAN relaxation of the glass in our DFT code, 6 runs (99 atoms): 158 to 726 s each on 16 vCPUs (AMD EPYC, Intel Xeon).", "levels of the glass in our DFT code, once with HSE06 and twice with dielectric-dependent PBE0, 6 runs (99 atoms): 234 to 569 s each on 16 vCPUs (AMD EPYC, Intel Xeon).", "melt and quench of the insulator on the channel with PET-MAD, 10 runs (276 atoms): 786 to 1,483 s each on 16 vCPUs (AMD EPYC, Intel Xeon).", "r²SCAN relaxation of the stack in our DFT code, 10 runs (366 atoms): 371 to 963 s each on 16 vCPUs (AMD EPYC, Intel Xeon)."]}